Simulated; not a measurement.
{"formula": "TlCrGe2Br8", "space_group": "P-3", "property": "relaxed structure and formation energy", "method": {"name": "r²SCAN+U+rVV10 (U = 1 eV on Cr)", "program": "our DFT code", "known_error": "On oxides and halides with a U in our tests, it missed measured formation enthalpies by 0.03 eV per atom and volumes by 2% on average. Its competing phases and elements may have used any of our builds. Put on one zero, their energies agreed within 0.13 meV per atom in nine of ten, but about one magnetic run in fifty ended in another state."}, "notes": ["A learned potential took the relaxation's first steps, and DFT finished it. No distortion of lower symmetry was looked for, except any that an order of spins or orbitals brings, so the crystal may be unstable against one.", "The values with spin–orbit coupling rest on a further run, with no atom moved and the spins started along c. All the others leave it out. In our tests on six compounds, our DFT code and VASP differed by 0.01 eV per atom on average in the coupling's effect on the formation energy.", "The hull is built from a list of measured and predicted phases of these elements, in the same method. Most of those were relaxed by a learned potential and then loosely by DFT, which in a few left the potential's cell as it was.", "The energies of the metals with a U, and of O₂, F₂ and Cl₂, each have a shift that is fitted to measured formation enthalpies.", "A label such as Br1 counts that element's sites, in the structure's order.", "Our list of phases has no other structure of this formula, so none was compared.", "In our tests on five chlorides and bromides, the gap in r²SCAN with a U was up to 1.5 eV too narrow.", "r²SCAN+U+rVV10 can choose the wrong magnetic order, or give one to a crystal that really has none."], "caution": "Some of these results are doubtful; see the notes after them.", "structure": {"cell": {"a": 6.888, "c": 8.49}, "sites": [["Tl", "1a", 0, 0, 0], ["Cr", "1b", 0, 0, 0.5], ["Ge", "2d", "1/3", "2/3", 0.3322], ["Br", "2d", "1/3", "2/3", 0.0485], ["Br", "6g", 0.0716, 0.3249, 0.6731]], "relaxed_in": "r²SCAN+U+rVV10 (U = 1 eV on Cr)", "before_relaxation": {"source": "a calculated one from the Alexandria database", "space_group": "P-3", "cell": {"a": 7.127, "c": 8.741}, "sites": [["Tl", "1a", 0, 0, 0], ["Cr", "1b", 0, 0, 0.5], ["Ge", "2d", "1/3", "2/3", 0.3346], ["Br", "2d", "1/3", "2/3", 0.0561], ["Br", "6g", 0.0537, 0.3106, 0.6687]]}}, "values": {"formation_energy_eV_per_atom": -0.744, "energy_above_hull_meV_per_atom": 41, "band_gap_eV": 1.62, "gap_is_direct": false, "least_direct_gap_eV": 1.83, "density_g_per_cm3": 4.95, "volume_Å3_per_atom": 29.07, "magnetic_order": "ferromagnetic", "kind_of_order_is_decided_in_this_method": false, "net_moment_μB_per_formula_unit": 3.0, "formation_energy_with_spin_orbit_eV_per_atom": -0.725, "band_gap_with_spin_orbit_eV": 1.6, "dimensions_of_bonding": 3, "is_polar": false, "nearest_neighbours_Å": {"Ge–Br": 2.41, "Cr–Br": 2.51, "Tl–Br": 3.44}, "neighbours": {"Tl": "12 Br (6 at 3.44 and 6 at 4.00 Å)", "Cr": "6 Br at 2.51 Å [CrBr₆ octahedron]", "Ge": "4 Br (1 at 2.41 and 3 at 2.82 Å) [GeBr₄, with angles of 89 and 120°]", "Br1": "1 Ge at 2.41 Å and 3 Tl at 4.00 Å", "Br2": "1 Cr at 2.51 Å, 1 Ge at 2.82 Å (Cr–Br–Ge 105°) and 1 Tl at 3.44 Å"}, "lowest_mixture_of_other_formulas": [{"formula": "TlGeBr3", "space_group": "P2_12_12_1", "share_of_atoms": 0.417, "formation_energy_eV_per_atom": -0.75, "structure_is_by_analogy": true}, {"formula": "CrBr3", "space_group": "R-3", "share_of_atoms": 0.333, "formation_energy_eV_per_atom": -0.996, "structure_is_from": "the Materials Project"}, {"formula": "GeBr2", "space_group": "P2_1/c", "share_of_atoms": 0.25, "formation_energy_eV_per_atom": -0.563, "structure_is_from": "the Materials Project"}], "energy_above_that_mixture_meV_per_atom": 41}, "notes_on_the_results": {"notes": ["The lowest orders that were compared lie within 1 meV per magnetic atom of each other, so in this method the crystal would order only below about 10 K, if at all, unless other pairs of spins couple more strongly.", "Through its 12 Br, Tl shares faces with 2 Cr, and edges with 6 Tl and 6 Ge. Through its 6 Br, Cr shares faces with 2 Tl, and corners with 6 Ge. Through its 4 Br, Ge shares edges with 3 Tl, and corners with 3 Cr.", "The formation energy is relative to hcp Tl, Cr's fitted energy, diamond Ge and solid Br₂.", "The magnetic order is undecided, since the lowest states are too close to rank with confidence.", "Occupations of the d shells' natural orbitals, out of 1 for each spin, with U = 1 eV on Cr: Cr, majority 0.99 × 3, 0.43 × 2 and minority 0.26 × 2, 0.08, 0.07 × 2.", "The band gap is indirect, from a point near k = (0.14, 0.05, 0.26) to M. Both edges of the gap belong to the majority spin. The least direct gap within one spin lies at a point near k = (0.3, −0.18, 0.34). Here k is in the reciprocal axes of the conventional cell."]}, "run_times": {"relaxation_and_ground_state": ["The learned potential PET-OMat, first guess at the structure, which DFT may not use (12 atoms): 11 s on 4 vCPUs (AMD EPYC).", "Our DFT code, r²SCAN+U+rVV10 single point, 3 runs (12 atoms): from 8 s (36 k-points, light settings) to 17 s (24 k-points, spin-polarised) on 4 vCPUs (Intel Xeon), summing to 37 s.", "Our DFT code, r²SCAN+U+rVV10 single point, 4 runs (spin-polarised, light settings): from 7 s (12 atoms, 4×4×4 k-mesh) to 35 s (24 atoms, 32 k-points) on 16 vCPUs (Intel Xeon), summing to 77 s.", "Our DFT code, r²SCAN+U+rVV10 relaxation, 3 runs (spin-polarised): from 20 s (12 atoms, 150 k-points, 2 steps) to 33 s (24 atoms, 75 k-points, 2 steps) on 16 vCPUs (Intel Xeon), summing to 76 s.", "Our DFT code, r²SCAN+U+rVV10 single point with band energies, 4 runs (12 atoms, spin-polarised): from 15 s (150 k-points, bands at 34 k-points) to 22 s (150 k-points, bands at 30 k-points) on 16 vCPUs (Intel Xeon), summing to 70 s.", "Our DFT code, r²SCAN+U+rVV10+SOC single point with band energies (12 atoms, 18 k-points, bands at 18 k-points): 18 s on 16 vCPUs (Intel Xeon).", "Together these used 67 vCPU-minutes."]}}